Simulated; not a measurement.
{"formula": "Li2PdRhF8", "space_group": "Cmmm", "property": "band gap", "method": {"name": "HSE06, without phonons or spin–orbit coupling", "program": "dft", "known_error": "In our one test on a magnet of a 4d or 5d metal HSE06's gap was about 2 eV wider than the measured one, and in 44 magnetic insulators of 3d metals it missed by 0.7 eV on average."}, "notes": ["The least direct gap is taken within one spin.", "Coordinates of k are in the reciprocal axes of the conventional cell.", "The remaining notes are on the crystal's structure and ground state.", "r²SCAN can choose the wrong magnetic order, or give one to a crystal that really has none."], "caution": "The crystal's structure or ground state is in some doubt; see the notes after the results.", "structure": {"cell": {"a": 6.417, "b": 6.657, "c": 6.343}, "sites": [["Li", "4k", 0, 0, 0.2624], ["Pd", "2b", 0.5, 0, 0], ["Rh", "2c", 0.5, 0, 0.5], ["F", "4g", 0.1983, 0, 0], ["F", "4h", 0.1949, 0, 0.5], ["F", "8n", 0, 0.3069, 0.2628]], "relaxed_in": "r²SCAN", "starting_structure": "a calculated one from the Alexandria database"}, "values": {"band_gap_eV": 1.94, "gap_type": "between opposite spins", "valence_top_at": "zone-boundary point k = (0, 1, 0)", "conduction_bottom_at": "zone-boundary point k = (0, 1, 0.5)", "least_direct_gap_eV": 1.97, "least_direct_gap_at": "zone-boundary point k = (0, 1, 0)", "sizes_of_the_largest_moments_within_atomic_spheres_μB": {"Pd": 0.66}}, "ground_state": {"method": "r²SCAN", "program": "dft", "energy_above_hull_meV_per_atom": 16, "band_gap_eV": 0.4, "magnetic_order": "ferromagnetic", "kind_of_order_is_decided_in_this_method": false}, "notes_on_the_results": {"notes": ["The valence top is in the minority spin, and the conduction bottom in the other.", "The remaining notes are on the crystal's structure and ground state.", "The magnetic order is undecided, since the lowest states are too close to rank with confidence.", "The gap depends on the order: in r²SCAN and on the same k-points, another state, with opposed spins and no net moment, has a gap that is 0.06 eV wider."]}, "run_times": {"this_property": ["HSE06 single point with band energies (12 atoms, 64 k-points, bands at 3 k-points, spin-polarised): 13 s on 16 vCPUs (AMD EPYC)."]}}